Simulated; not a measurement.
{"formula": "LaSe", "space_group": "Fm-3m", "property": "relaxed structure and ground state", "method": {"name": "AM05", "program": "VASP 6.6.1", "in_general": "The crystal is relaxed with density functional theory in VASP, a plane-wave PAW code, using AM05, a GGA functional, with spin. DFT starts from a learned potential's guess (PET-MAD or PET-OMat) where that lies near the starting structure, and from the starting structure too where the guess goes far. A few collinear magnetic orders are tried wherever a moment survives, and the relaxation keeps the starting symmetry unless such an order lowers it. All this is at 0 K, for perfectly ordered crystals, without zero-point energy, spin–orbit coupling, a Hubbard U or long-range dispersion forces. VASP gives the energies, forces and stresses, and our own optimiser moves the atoms and the cell, with the stress corrected for the finite cutoff."}, "values": {"volume_Å3_per_atom": 27.34, "density_g_per_cm3": 6.62, "formation_energy_eV_per_atom": -1.998, "band_gap_eV": 0.0, "magnetic_order": "none"}, "structure": {"cell": {"a": 6.025}, "sites": [["La", "4a", 0, 0, 0], ["Se", "4b", 0.5, 0.5, 0.5]], "relaxed_in": "AM05", "starting_structure": "a measured one from the Crystallography Open Database", "before_relaxation": {"space_group": "Fm-3m", "cell": {"a": 6.044}, "sites": [["La", "4a", 0, 0, 0], ["Se", "4b", 0.5, 0.5, 0.5]]}}, "measured": ["Measured at an unlisted temperature: a = 6.044 Å (Inorganic Materials (USSR) 5, 217, 1969; COD 1539378). The relaxed volume is 0.9% smaller."], "notes_on_the_results": {"notes": ["Relaxed LaSe: space group Fm-3m, 2 atoms in the primitive cell, 27.34 Å³ per atom, 6.62 g/cm³", "Neighbours: La has 6 Se at 3.01 Å [LaSe₆ octahedron]. Se has 6 La at 3.01 Å.", "Formation energy: −1.998 eV per atom, from double hcp La (space group P6_3/mmc) and trigonal Se (space group P3_121).", "Magnetism: no moments. No lower state came from starting with parallel spins.", "Band gap (AM05): none, so it is a metal. The density of states at the Fermi level, averaged over about 0.1 eV, is 0.67 per eV per atom."]}, "run_times": {"this_calculation": ["VASP, AM05 single point, 3 runs (2 atoms, light settings): from 10 s (9×9×9 k-mesh) to 13 s (9×9×9 k-mesh, spin-polarised) on 16 vCPUs, summing to 36 s.", "The learned potential PET-OMat, finite-difference Hessian to precondition DFT's relaxation, 2 runs (2 atoms): 9 to 11 s each on 4 vCPUs (AMD EPYC).", "VASP, AM05 relaxation, 2 runs (2 atoms, 3 steps): 35 s (1,024 k-points) and 41 s (2,000 k-points) on 16 vCPUs (Intel Xeon).", "VASP, AM05 single point with band energies (2 atoms, 9×9×9 k-mesh, bands at 83 k-points): 23 s on 16 vCPUs (AMD EPYC).", "Together these used 37 vCPU-minutes."]}}